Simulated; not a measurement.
{"film": "amorphous In₂O₃", "defect": "a proton", "series": "Protons in whole cells of amorphous In–Ga–Zn oxides, from film to film", "method": "Plane-wave PAW DFT in our DFT code, at the one k-point (¼, ¼, ¼) and at the film's own fixed lattice. r²SCAN found the structures, with the middle of a smooth cutoff at 330 eV in the searches and then at 540 eV. HSE06, DD-PBE0 and HISS are single points at those structures, at 510 eV. DD-PBE0 has 1/ε∞ = 0.243 of exact exchange, by the film's calculated ε∞, and HISS is a double range-separated hybrid. An even number of electrons was relaxed without spin, and then tested for a lower magnetic state in r²SCAN, but not in the hybrids. \"HSE06, relaxed\" has each structure converged again in HSE06. The search alone was at the k-point (½, ½, ½). A site is named by the metals about its O in the perfect film. The proton was relaxed from three starts on every O, and from more on the lower ones, with no anneal of the film. The hydride was relaxed in holes throughout the cell, and again about the lowest. A minimum or a hop wasn't kept if its atoms that move over 0.5 Å are 20 or more, and form a chain across the cell, and so join their own images. A glass can relax for good when it's disturbed. So at low or limiting minima the defect was undone and the film relaxed, and any gain of over 0.05 eV was added back there, and at each minimum that is nearer to that film than to the first. That test can miss a gain, so a low site may still owe some of its depth to one. It can also find a gain that a form hadn't taken, which puts that form too high. At −1, H was also searched throughout the cell as a hydroxyl beside two electrons that metals trap, mostly by drawing two metals together as the O between them made way. That search was at (¼, ¼, ¼), and passed over any form whose undoing left the glass itself lower. Each such form has its own correction for images. It had no hops, so how fast it arises is unknown. Hops between those minima were then tried in rounds, the likeliest to carry the flow first, by nudged elastic bands or from guessed saddles, and each saddle was converged and relaxed down both sides. It gets the lesser of their gains, and lies no lower than either. A converged elastic band also joins its own ends, at its top, and a low one that failed to was run longer, with twice the images. A band can step over a narrow saddle or a gain, or pass through a minimum or a hop that spans the cell, and so may join its ends too low. The search paired only minima whose O lie within 3.5 Å in the perfect film, and tried at most two hops between two O. But the film can shift two O together, so a last stage also allowed pairs whose O lie further apart, and any hop that was guessed to be low. It tried those that were likely to lower the way across, in up to six rounds. The long-range barrier is the top of the lowest way that was found from a site to its own periodic image, over the cell's lowest site, without the zero-point energy. The diffusivity D is that of one defect in equilibrium on the whole periodic network, as the mean of three axes. The search aims at the lowest way in any direction, so D is often that of one channel, which repeats from cell to cell. Rates are from harmonic transition-state theory with quantum modes and no thermal expansion, times Skodje and Truhlar's tunnelling factor for a parabolic barrier. A prefactor is one saddle's rate divided by exp(−barrier/kT), so it includes the zero-point energy, which the barrier leaves out. Every method's rate has r²SCAN's prefactor, in which any other mode within 15 cm⁻¹ of zero counts as 15. The modes are the whole cell's, at the search's settings. A site's share of the time includes its vibrations' free energy, and a rate from the lowest site counts only for that site's share. Only the sites and saddles that matter most were converged at 540 eV, and have their own hybrids and modes. The rest keep the search's energies, moved as those moved on average, though a hybrid can reorder them by a few tenths of an eV. A linear fit of ours, of the hybrids' energies to interatomic distances, then picked any further minima of charge +1 that a hybrid might put under the lowest, and up to three of those were converged too. One was passed over if it lay in another relaxed film, or if its own or a neighbour's undoing showed a gain in r²SCAN, or by that fit one of over half its depth in a hybrid. No value is the fit's. It also picked saddles to converge, where their assumed heights made a hybrid's way across seem too low or too high. A step's free energy is never taken as lower than that of either end. Where unconverged minima more than halved D in that way, the weightiest were converged too. A missed hop would make D too low, and a missed deeper site too high. A real film also has rarer and deeper sites than one cell, and other defects that trap, so fewer defects should move more slowly there. A formation energy has the Fermi level at the same method's conduction edge, with the atoms at rest, counts O from ½O₂ and H from ½H₂, and has Kumagai and Oba's correction for a charge's images, as the mean over the cell's converged structures at that charge. The level is the Fermi level at which the lowest forms that were found at the two charges tie, wherever they lie in the cell. It's counted from that edge, so one in the gap is negative. D at the edge is for the Fermi level at the conduction edge, if the proton freely becomes the cell's lowest hydride or, where that was searched, its lowest hydroxyl beside two trapped electrons, which are assumed not to move. It counts H's own three modes in each. A hydride can in fact hop, which may raise it by several decades where the (+1/−1) level is in the gap, while a lower form at −1 would lower it. In, Ga and Zn count as bonded to O within 2.65, 2.35 and 2.5 Å, and to H within 2.45, 2.2 and 2.25. A bond to O is broken or made if it passes that by 0.15 Å on both sides.", "film's_making": "The film is modelled by 7 cubic, periodic and stoichiometric cells of 180 atoms, with no surface and no hydrogen of their own. A learned potential cooled each from a melt, at 30 K/ps from 1,900 to 700 K, at no pressure. Most compositions were cooled more slowly, but those like this one then tend to crystallise. 5 more of this film's cells were dropped for beginning to crystallise. r²SCAN relaxed the cells to zero pressure, though a cube keeps a shear stress of about 1 GPa, and aged them: it put a vacancy (neutral, and +2) or a proton at each O, or a hydride beside each metal atom, relaxed, undid that and relaxed again, and kept any form that was over 0.04 eV lower with no O–O or metal–metal bond. A wider search can still find lower ones. A sputtered or ALD film isn't made so, and its structure may differ.", "known_errors": "In six cells of different compositions, r²SCAN's search went on with more starts at every O and about 70% more hops, but within its limits on which minima it pairs. That moved the barrier by at most 0.04 eV (3%), and D at 300 °C by at most 0.4 of a decade. An anneal by a learned potential, of 32 ps at up to 900 K, then led to a deeper site in two, by 0.12 and 0.18 eV (9 and 15% of the barrier, and about a decade in D), or in all six, by up to 0.5, if changes that span the cell count. In 14 cells the lowest site and the two weightiest saddles were converged again in a cell eight times as large, in r²SCAN at the lower cutoff and with no new search. The heights of 27 saddles moved by 0.12 eV (root mean square; 9% of the mean barrier), and by up to 0.3, while 1 didn't converge. None of those cells was of lowered density. Some of a site's depth in a hybrid may be a gain of the film's that r²SCAN lacks. The remaining tests were of single hops in such films. At the full cutoff and with opposite finite differences, 12 hops' r²SCAN prefactors moved by 0.08 of a decade (root mean square; 20%), but the harmonic approximation itself wasn't tested. At the same structures, 31 r²SCAN barriers differed in VASP by 0.05 eV (root mean square; 6%). Against the RPA at the same structures, 36 barriers of defects with H were on average 12% lower in r²SCAN, and 7 to 8% in HSE06 and DD-PBE0, while HISS's scattered by 12%. For 24 of bare vacancies, the root mean square difference was 5% in HSE06 and DD-PBE0, 10% in r²SCAN and 14% in HISS.", "lab_check": "For H⁺ in crystalline In₂O₃, HSE06's diffusivity at 450 °C was 6 times the measured one, within our bar of 30 times, but its activation energy was 44% (0.21 eV) too high, which misses our bar of 25%. In amorphous InGaZnO₄, HSE06's diffusivity (a geometric mean of eight cells) was off from four measured ones by a factor of 12 (from the logarithms' root mean square), within the bar of 30, being about 12 times too low at 100 °C and 19 times too high at 400. Its activation energy was 54% (0.44 eV) over the slope through those four, which misses the bar of 25%, and the other methods' were 46 to 68% over. The search was widened after the first comparison, in which HSE06 had a factor of 14 and 61%. The four are from one study, by way of a later paper's figure, of films rich in H whose ratio we took to be 1:1:1, and don't lie on one line: deuterium's slope up to 200 °C is 0.89 eV, and H's from 300 °C is 1.29. In crystalline ZnO, where we set no bar as measured slopes disagree, HSE06's diffusivity at 300 °C was about 85 times two measured ones, which traps may lower. Models of films' anneals and transistors' drift that were built on like calculations have missed their tests against measurements.", "cell": {"name": "cell 2", "atoms": "In72 O108", "side_Å": 13.55, "film's_density_g/cm³": 6.77, "defects_per_cm³": "4e+20"}, "search": "480 relaxations and 469 tried hops (19 of them in the last stage) gave 407 minima and 365 saddles that were kept. Of those, 5 sites and 12 tops were converged at 540 eV and kept, which in r²SCAN at 300 °C have 97% of the defect's time and 73% of the resistance. The main ones are given.", "lowest_sites": [{"site": "O 80 (In3)", "hydrogen": [{"nearest_O_Å": 0.982, "next_O_Å": 2.0, "between_those_O_Å": 2.94, "nearest_O's_metals": "In at 2.28 Å (6 O), In at 2.32 Å (5 O), In at 2.33 Å (6 O)", "Bader_charge_e": 0.61}], "film's_change": {"furthest_move": "O by 0.81 Å", "move_over_0.5_Å": "2 O", "bonds_broken": "3 In–O", "bonds_made": "3 In–O"}, "over_the_lowest_eV": {"r²SCAN": 0.0, "HSE06": 0.0, "DD-PBE0": 0.0, "HISS": 0.0, "HSE06, relaxed": 0.0}, "share_of_the_defect's_time_in_r²SCAN": {"100 °C": "80%", "400 °C": "24%"}}, {"site": "O 121 (In3)", "hydrogen": [{"nearest_O_Å": 0.978, "next_O_Å": 2.22, "between_those_O_Å": 3.18, "nearest_O's_metals": "In at 2.27 Å (6 O), In at 2.33 Å (6 O), In at 2.65 Å (6 O)", "Bader_charge_e": 0.58}], "film's_change": {"furthest_move": "In by 0.47 Å", "bonds_made": "2 In–O"}, "over_the_lowest_eV": {"r²SCAN": 0.16, "HSE06": 0.16, "DD-PBE0": 0.16, "HISS": 0.13, "HSE06, relaxed": 0.14}, "share_of_the_defect's_time_in_r²SCAN": {"100 °C": "18%", "400 °C": "54%"}}], "lowest_way_across_in_r²SCAN": {"steps": 18, "sites": "O 165 (In3), O 77 (In4), O 142 (In3), O 115 (In3), O 158 (In3), O 119 (In3), O 165 (In3)"}, "limiting_steps": [{"step": "the film rearranges about the defect", "top": "a saddle", "sites": ["In3"], "H_moves_Å": 0.8, "film's_change": {"furthest_move": "In by 1.07 Å", "move_over_0.5_Å": "1 In and 4 O", "bonds_broken": "2 In–O", "bonds_made": "3 In–O"}, "hydrogen": [{"nearest_O_Å": 0.978, "next_O_Å": 2.07, "between_those_O_Å": 3.03, "nearest_O's_metals": "In at 2.12 Å (5 O), In at 2.15 Å (5 O)", "Bader_charge_e": 0.58}], "atoms_within_3.5_Å_of_the_moving_H_xyz": "H 0.00 0.00 0.00; O 0.15 0.88 -0.39; O -0.47 -1.98 0.37; In 0.89 1.94 1.29; In -1.80 1.41 -1.13; O -0.25 0.76 2.62; In 1.00 -2.22 -1.39; In -0.34 -1.38 2.50; O -2.49 1.27 0.93; O 2.56 -1.44 -0.33; In -2.28 -2.21 -0.69; O -0.91 -2.10 -2.38; O 2.56 0.87 1.89; O -3.02 -0.34 -1.29", "imaginary_wavenumber_cm⁻¹": 29, "over_the_lowest_site_eV": {"r²SCAN": 1.26, "HSE06": 1.26, "DD-PBE0": 1.26, "HISS": 1.27}, "prefactor_from_r²SCAN's_lowest_site_THz": {"100 °C": 66.0, "200 °C": 67.0, "300 °C": 68.0, "400 °C": 68.0}, "share_of_the_network's_resistance_in_r²SCAN": {"100 °C": "57%", "400 °C": "30%"}, "notes": ["Here, a run in relaxed HSE06 failed."]}, {"step": "the proton turns on its O", "top": "a shallow minimum, from which the path falls with no saddle", "sites": ["In3"], "H_moves_Å": 2.05, "film's_change": {"furthest_move": "O by 1.14 Å", "move_over_0.5_Å": "6 O and 1 In", "bonds_broken": "6 In–O", "bonds_made": "5 In–O"}, "hydrogen": [{"nearest_O_Å": 0.982, "next_O_Å": 1.97, "between_those_O_Å": 2.94, "nearest_O's_metals": "In at 2.12 Å (5 O), In at 2.13 Å (5 O)", "Bader_charge_e": 0.59}], "atoms_within_3.5_Å_of_the_moving_H_xyz": "H 0.00 0.00 0.00; O 0.15 0.90 -0.37; O -0.48 -1.88 0.38; In 0.87 1.94 1.32; In -1.78 1.43 -1.09; O -0.29 0.77 2.64; In 0.96 -2.23 -1.38; In -0.37 -1.37 2.52; O 2.53 -1.43 -0.33; O -2.53 1.27 0.94; In -2.28 -2.19 -0.64; O -2.99 -0.32 -1.27; O 2.53 0.86 1.91; O -0.96 -2.11 -2.36; O 1.51 -0.81 -3.05", "over_the_lowest_site_eV": {"r²SCAN": 1.25, "HSE06": 1.24, "DD-PBE0": 1.24, "HISS": 1.24, "HSE06, relaxed": 1.19}, "share_of_the_network's_resistance_in_r²SCAN": {"100 °C": "20%", "400 °C": "8%"}}, {"step": "the proton turns on its O", "top": "a saddle", "sites": ["In3"], "H_moves_Å": 1.86, "film's_change": {"furthest_move": "O by 0.56 Å", "move_over_0.5_Å": "1 O", "bonds_made": "1 In–O"}, "hydrogen": [{"nearest_O_Å": 0.984, "next_O_Å": 1.79, "between_those_O_Å": 2.62, "nearest_O's_metals": "In at 2.15 Å (5 O), In at 2.35 Å (6 O), In at 2.39 Å (6 O)", "Bader_charge_e": 0.58}], "atoms_within_3.5_Å_of_the_moving_H_xyz": "H 0.00 0.00 0.00; O 0.16 -0.94 -0.24; O -0.52 0.99 1.41; In 0.98 -0.43 1.90; O -0.19 1.73 -1.49; In -1.25 -0.02 -1.93; In 0.50 2.60 0.26; O -2.74 -0.04 -0.48; O 1.91 1.58 1.68; In 1.54 -2.56 -0.57; In -2.18 0.03 2.18; O -0.53 -1.58 2.73; O 0.02 -1.00 -3.23", "imaginary_wavenumber_cm⁻¹": 486, "over_the_lowest_site_eV": {"r²SCAN": 1.46, "HSE06": 1.52, "DD-PBE0": 1.52, "HISS": 1.59, "HSE06, relaxed": 1.52}, "prefactor_from_r²SCAN's_lowest_site_THz": {"100 °C": 440.0, "200 °C": 360.0, "300 °C": 320.0, "400 °C": 300.0}, "share_of_the_network's_resistance_in_r²SCAN": {"100 °C": "4%", "400 °C": "10%"}}, {"step": "the proton turns on its O", "top": "a saddle", "sites": ["In3"], "H_moves_Å": 2.65, "film's_change": {"furthest_move": "O by 0.71 Å", "move_over_0.5_Å": "2 O", "bonds_made": "1 In–O"}, "hydrogen": [{"nearest_O_Å": 0.972, "next_O_Å": 2.12, "between_those_O_Å": 2.84, "nearest_O's_metals": "In at 2.23 Å (6 O), In at 2.24 Å (6 O), In at 2.33 Å (5 O)", "Bader_charge_e": 0.57}], "atoms_within_3.5_Å_of_the_moving_H_xyz": "H 0.00 0.00 0.00; O -0.66 0.63 0.34; O 1.22 -1.38 1.05; In 0.77 0.61 2.08; In -1.82 -0.07 -1.43; O -0.95 -2.06 -1.24; O 2.39 1.02 0.70; O -0.33 0.84 -2.68; In 1.06 -2.56 -0.84; O 2.61 -1.01 -1.22; In 2.69 1.09 -1.37; In -2.43 2.09 0.75; O -0.11 -0.77 3.36; O -3.35 -0.88 -0.11", "imaginary_wavenumber_cm⁻¹": 542, "over_the_lowest_site_eV": {"r²SCAN": 1.31, "HSE06": 1.31, "DD-PBE0": 1.31, "HISS": 1.27, "HSE06, relaxed": 1.29}, "prefactor_from_r²SCAN's_lowest_site_THz": {"100 °C": 1000.0, "200 °C": 930.0, "300 °C": 880.0, "400 °C": 860.0}, "share_of_the_network's_resistance_in_r²SCAN": {"100 °C": "5%", "400 °C": "1%"}, "sets_the_barrier_in": ["r²SCAN", "HSE06", "DD-PBE0", "HSE06, relaxed"]}, {"step": "the proton moves to another O", "top": "a saddle", "sites": ["In3", "In3"], "H_moves_Å": 1.33, "film's_change": {"furthest_move": "O by 0.55 Å", "move_over_0.5_Å": "1 O", "bonds_made": "2 In–O"}, "hydrogen": [{"nearest_O_Å": 1.216, "next_O_Å": 1.28, "between_those_O_Å": 2.44, "nearest_O's_metals": "In at 2.14 Å (5 O), In at 2.14 Å (6 O), In at 2.24 Å (5 O)", "Bader_charge_e": 0.6}], "atoms_within_3.5_Å_of_the_moving_H_xyz": "H 0.00 0.00 0.00; O -0.44 -0.19 1.12; O 0.07 -0.16 -1.27; In -1.69 -1.30 -0.21; O -2.61 0.82 -0.27; In 1.28 1.39 -2.24; In 2.97 -0.06 -0.19; O 2.26 1.88 -0.49; In 0.74 -0.60 2.86; In -2.20 1.00 1.82; O 2.63 -0.15 1.89; O -1.20 2.77 1.49; O -0.78 -3.28 -0.15; In -1.49 3.01 -0.51", "imaginary_wavenumber_cm⁻¹": 1240, "over_the_lowest_site_eV": {"r²SCAN": 1.2, "HSE06": 1.28, "DD-PBE0": 1.28, "HISS": 1.37, "HSE06, relaxed": 1.26}, "prefactor_from_r²SCAN's_lowest_site_THz": {"100 °C": 140000.0, "200 °C": 39000.0, "300 °C": 19000.0, "400 °C": 12000.0}, "share_of_the_network's_resistance_in_r²SCAN": {"100 °C": "0%", "400 °C": "0%"}, "sets_the_barrier_in": ["HISS"]}], "long-range_barrier_eV": {"r²SCAN": 1.31, "HSE06": 1.3, "DD-PBE0": 1.3, "HISS": 1.37, "HSE06, relaxed": 1.29}, "its_range_across_methods": {"eV": 0.08, "percent_of_their_mean": 6}, "that_barrier_plus_the_lowest_site's_formation_energy_eV": {"r²SCAN": -0.62, "HSE06": -0.52, "DD-PBE0": -0.24, "HISS": -0.08, "HSE06, relaxed": -0.49}, "level_(+1/−1)_between_the_lowest_forms,_with_H⁻_alone_at_−1,_from_the_conduction_edge_eV": {"r²SCAN": 1.55, "HSE06": 1.47, "DD-PBE0": 1.19, "HISS": 1.09, "HSE06, relaxed": 1.42}, "that_level_with_the_lower_of_H⁻_and_a_hydroxyl_beside_two_trapped_electrons_eV": {"r²SCAN": 1.28, "HSE06": 1.21, "DD-PBE0": 0.93, "HISS": 1.04, "HSE06, relaxed": 1.17}, "methods_agree_on_that_one's_sign": true, "note_on_it": "In r²SCAN it rests on a shallow trap, whose electrons the band may take in a larger cell.", "diffusivity": {"100 °C": {"log10_of_D_in_cm²/s": {"r²SCAN": -17.6, "HSE06": -17.6, "DD-PBE0": -17.7, "HISS": -17.9, "HSE06, relaxed": -17.5}, "range_in_decades": 0.4, "log10_of_D_at_the_edge": "the same", "proton's_over_deuteron's_in_r²SCAN": 1.2}, "200 °C": {"log10_of_D_in_cm²/s": {"r²SCAN": -14.1, "HSE06": -14.2, "DD-PBE0": -14.2, "HISS": -14.5, "HSE06, relaxed": -14.1}, "range_in_decades": 0.4, "log10_of_D_at_the_edge": "the same", "proton's_over_deuteron's_in_r²SCAN": 1.2}, "300 °C": {"log10_of_D_in_cm²/s": {"r²SCAN": -11.9, "HSE06": -11.9, "DD-PBE0": -12.0, "HISS": -12.3, "HSE06, relaxed": -11.9}, "range_in_decades": 0.4, "log10_of_D_at_the_edge": "the same", "proton's_over_deuteron's_in_r²SCAN": 1.3}, "400 °C": {"log10_of_D_in_cm²/s": {"r²SCAN": -10.3, "HSE06": -10.4, "DD-PBE0": -10.4, "HISS": -10.7, "HSE06, relaxed": -10.4}, "range_in_decades": 0.4, "log10_of_D_at_the_edge": "the same", "proton's_over_deuteron's_in_r²SCAN": 1.4}}, "Arrhenius_fit_of_D": {"activation_energy_eV": {"r²SCAN": 1.22, "HSE06": 1.21, "DD-PBE0": 1.21, "HISS": 1.19, "HSE06, relaxed": 1.18}, "log10_of_D0_in_cm²/s": {"r²SCAN": -1.2, "HSE06": -1.3, "DD-PBE0": -1.4, "HISS": -1.8, "HSE06, relaxed": -1.5}}, "notes": ["The defect was undone at 78 minima of charge +1, and the film gained under 0.05 eV at each.", "At 3 of the converged sites and tops the run in relaxed HSE06 failed or moved away, so the HSE06 single point stands in, plus the others' mean change on relaxing."], "run_times": ["rough r²SCAN relaxations of a search, in our DFT code, 83 runs (180 atoms): 39 to 383 s each on 4 vCPUs (AMD EPYC, Intel Xeon).", "rough r²SCAN searches for saddles, from guesses or nudged elastic bands, with their descents, in our DFT code, 150 runs (181 atoms): 856 to 5,127 s each on 4 vCPUs (AMD EPYC, Intel Xeon).", "rough r²SCAN searches for saddles, from guesses or nudged elastic bands, with their descents, in our DFT code, 19 runs (181 atoms): 198 to 923 s each on 8 vCPUs (AMD EPYC, Intel Xeon).", "rough r²SCAN relaxations of a search, in our DFT code (180 atoms): 35 s on 8 vCPUs (AMD EPYC).", "r²SCAN relaxation and single point, in our DFT code, 6 runs (181 atoms): 14 to 20 s each on one H200.", "single points in HSE06, DD-PBE0, HISS, with the search for lower states, in our DFT code, 13 runs (181 atoms): 38 to 63 s each on one H200.", "HSE06 relaxation and single point, in our DFT code, 6 runs (181 atoms): 24 to 30 s each on one H200.", "the whole cell's rough r²SCAN force constants, by finite differences, in our DFT code, 12 runs (181 atoms): 140 to 215 s each on one H200.", "r²SCAN saddle search and single point, in our DFT code, 7 runs (181 atoms): 14 to 23 s each on one H200.", "HSE06 saddle search and single point, in our DFT code, 6 runs (181 atoms): 30 to 42 s each on one H200.", "the molecule H₂ in each method, in our DFT code (2 atoms): 69 s on one H200.", "r²SCAN saddle search and single point, in our DFT code, 3 runs (181 atoms): 276 to 307 s each on 8 vCPUs (AMD EPYC).", "single points in HSE06, DD-PBE0, HISS, with the search for lower states, in our DFT code, 4 runs (181 atoms): 43 to 56 s each on one H100.", "HSE06 saddle search and single point, in our DFT code, 3 runs (181 atoms): 35 to 42 s each on one H100.", "the whole cell's rough r²SCAN force constants, by finite differences, in our DFT code, 3 runs (181 atoms): 153 to 201 s each on one H100.", "r²SCAN relaxation and single point, in our DFT code (181 atoms): 345 s on 8 vCPUs (Intel Xeon).", "HSE06 relaxation and single point, in our DFT code (181 atoms): 32 s on one H100."]}